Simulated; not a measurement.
{"formula": "Cu3PSe2S2", "space_group": "Pmn2_1", "property": "large polarons", "method": {"name": "r²SCAN, by Fröhlich's model and Feynman's solution of it, from the band masses, the Born charges and the vibrations at Γ", "program": "dft", "known_error": "In our tests on six simple semiconductors and halides, the electrons' coupling lay within 20% of the value that follows from measurements in five (listed by Devreese, arXiv:cond-mat/0004497) and was half of it in CuCl (whose measured phonon we took from memory), and holes, edges of d or f bands and compounds of Pb, Bi or Po weren't tested."}, "notes": ["Spin–orbit coupling is left out. Where an edge is made of the levels of Se, other than s levels, it can change that carrier's mass severalfold, and the other values change with the mass.", "Masses are in electron masses, at the polar phonons' energy from each band edge, and α is the Fröhlich coupling. The model leaves out short-range forces, which can trap a carrier whatever its α.", "Here k is in the reciprocal vectors of the cell that is given.", "The remaining notes are on the crystal's structure and ground state.", "r²SCAN puts Cu's and Ag's filled d levels too high, so such a compound's gap is typically 0.6 to 1.1 eV too narrow, and can close."], "caution": "Some of these results are doubtful; see the notes after them.", "structure": {"cell": {"a": 7.371, "b": 6.509, "c": 6.238}, "sites": [["Cu", "2a", 0, 0.1721, 0], ["Cu", "4b", 0.2476, 0.3406, 0.4621], ["P", "2a", 0, 0.8188, 0.492], ["Se", "2a", 0, 0.1435, 0.6127], ["Se", "2a", 0, 0.8241, 0.1311], ["S", "4b", 0.2348, 0.6623, 0.6016]], "relaxed_in": "r²SCAN", "starting_structure": "a calculated one from the Materials Project"}, "values": {"electron_frohlich_coupling": 0.119, "electron_polaron_binding_meV": 3.6, "electron_polaron_mass_m_e": 0.2, "hole_frohlich_coupling": null, "hole_polaron_binding_meV": null, "hole_polaron_mass_m_e": null, "mean_longitudinal_polar_phonon_meV": 31}, "ground_state": {"method": "r²SCAN", "program": "dft", "energy_above_hull_meV_per_atom": 19, "magnetic_order": "none"}, "notes_on_the_results": {"notes": ["ε∞ is 10.19 and ε₀ is 11.6, and 1/ε∞ − 1/ε₀, as a mean over directions, is 0.0120. The longitudinal polar modes that screen most lie between 10 and 54 meV. One mean stands for them only roughly.", "Electrons, at Γ: the conductivity mass is 0.20, and α uses ⟨√m⟩² = 0.20. Summed over the polar modes, α is 0.12, and with a mean phonon of 31 meV the length √(ħ/2mω) is 24.9 Å. The polaron is bound by 3.6 meV, and its mass is 0.20. Another valley at a point near k = (0, 0, 0.39), 0.09 eV further from the gap, is left out.", "Holes, at Γ: the conductivity mass is 0.63, and α uses ⟨√m⟩² = 0.90. Summed over the polar modes, α is 0.23, and with a mean phonon of 31 meV the length √(ħ/2mω) is 11.7 Å. The polaron is bound by 7.2 meV, and its mass is 0.68. With the band's anisotropy, the coupling is taken to add to the polaron's mass as α = 0.45 would in a round band. By direction and band, the masses run from about 0.19 to 3.1 or more, so one mass stands for them only roughly. None of these numbers for the holes counts as a value, since in r²SCAN another valley at the zone-boundary point k = (0, 0.5, 0), or a flat stretch of the band, lies within 0.05 eV of their edge, and the model leaves that out.", "With so narrow a calculated gap, ε∞ and a light band's mass can be far off, and the polarons' values with them."]}, "run_times": {"this_property": ["r²SCAN DFPT Γ-point phonons, permittivity and Born charges with their ground state (16 atoms, 96 k-points, 504-point k-mesh for the density and further k-points of its own for the field's response): 4.5 min on 16 vCPUs (AMD EPYC).", "r²SCAN single point with band energies (16 atoms, 96 k-points, bands at 56 k-points): 19 s on 16 vCPUs (AMD EPYC).", "r²SCAN single point with band energies, 5 runs (16 atoms, 96 k-points): from 26 s (bands at 4 k-points) to 40 s (bands at 17 k-points) on 4 vCPUs (AMD EPYC), summing to 2.8 min.", "Together these used 89 vCPU-minutes."]}}